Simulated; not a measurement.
{"formula": "Y2MgPt4Ge3", "space_group": "P-4m2", "property": "plasma frequency and Fermi velocity", "method": {"name": "r²SCAN", "program": "The DFT code and BoltzTraP2 26.3.1", "known_error": "In our tests on 28 metals, its plasma frequencies missed the measured ones by 13% in the median and were mostly too high, most of all in the magnets Fe and FeSn, at 1.7 and 2.6 times the measured."}, "notes": ["BoltzTraP2 interpolated the bands from 702 irreducible k-points. The sums over the Fermi surface are at 300 K, without spin–orbit coupling. The plasma frequency is Drude's, unscreened. All electrons are taken to have one mean free path λ, which isn't calculated. Correlations that make electrons heavier are left out."], "values": {"plasma_frequency_eV": 4.19, "rms_fermi_velocity_1e5_m_per_s": 4.37, "resistivity_times_mean_free_path_1e-16_ohm_m2": 13.3, "lowest_plasma_frequency_eV": 4.16, "highest_plasma_frequency_eV": 4.24, "resistivity_times_mean_free_path_along_best_axis_1e-16_ohm_m2": 12.4, "resistivity_times_mean_free_path_along_worst_axis_1e-16_ohm_m2": 15.5}, "structure": {"cell": {"a": 4.114, "c": 10.944}, "sites": [["Y", "2g", 0, 0.5, 0.2578], ["Mg", "1a", 0, 0, 0], ["Pt", "1c", 0.5, 0.5, 0.5], ["Pt", "1d", 0, 0, 0.5], ["Pt", "2g", 0, 0.5, 0.8537], ["Ge", "1b", 0.5, 0.5, 0], ["Ge", "2g", 0, 0.5, 0.6344]], "relaxed_in": "r²SCAN", "starting_structure": "a calculated one from the Alexandria database"}, "ground_state": {"method": "r²SCAN", "program": "dft", "energy_above_hull_meV_per_atom": 57, "magnetic_order": "none"}, "notes_on_the_results": {"notes": ["The plasma frequency is 4.16 eV in the ab plane and 4.24 along c, with a root mean square of 4.19. On their own k-mesh, these sums have 0.65 states per eV and atom at the Fermi level.", "The resistivity times λ is 12.4 × 10⁻¹⁶ Ω m² in the ab plane and 15.5 along c, with a harmonic mean of 13.3."]}, "run_times": {"this_property": ["r²SCAN single point with band energies (10 atoms, 256 k-points, bands at 50 k-points): 29 s on 4 vCPUs (AMD EPYC).", "r²SCAN single point with band energies, 6 runs (10 atoms, 256 k-points): from 10 s (bands at 126 k-points) to 31 s (bands at 702 k-points) on 16 vCPUs (AMD EPYC), summing to 2.3 min.", "BoltzTraP2, band interpolation and Boltzmann transport, 4 runs (10 atoms, 8 bands): from 3 s (50 irreducible k-points) to 6 s (702 irreducible k-points) on 4 vCPUs (Intel Xeon), summing to 17 s.", "Together these used 39 vCPU-minutes."]}}